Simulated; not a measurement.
{"series": "Knocking Ge off bare Si₀.₅Ge₀.₅(100), with buckled dimers (p(2×2)), from atom 51", "what_changes": "the kick's angle from the normal, at one azimuth", "about": "These values are gathered from the members' own records, and the series may have further members that aren't given here. A pair of members is compared in the methods that have both. The methods disagree on it if two put it in opposite orders, each by more than any stated margin, and it's otherwise too close to tell if one is within that margin. Signs are counted likewise. A percentage is null where the mean size is within the margin. Agreement between methods doesn't show that they're right.", "quantities": [{"quantity": "the least kick that takes it off, in eV", "methods_and_checks": ["Molecular dynamics in r²SCAN in VASP, on few k-points, with each threshold found to within 3%. Where surfaces are compared, each has one site, chosen for its few bonds to the host, and beside a foreign atom if any is. It needn't be the easiest site. A group's atoms all get the same velocity, and the threshold for a recoil of just one of them could be quite different. A sample was searched again in other functionals. Three thresholds in r²SCAN were checked against electron-beam damage. A threshold's largest part is the energy to free an atom, which was checked by 24 elements' cohesive energies, without zero-point or spin–orbit terms. In r²SCAN those are a mean of 0.36 eV (6%) off, and the differences between elements 0.51 eV (25%), of which 94% have the right sign. The three thresholds meet the marks that were set beforehand, and those differences miss theirs, of 20%. Neither check has a surface of this sort, so it's unchecked."], "members": [{"member": "0°", "note": "After a weaker kick it comes back while moving fast sideways, and might then bounce off.", "r²SCAN": 7.32}, {"member": "25°", "r²SCAN": 6.53}, {"member": "50°", "note": "After a weaker kick it comes back while moving fast sideways, and might then bounce off.", "r²SCAN": 11.2}]}, {"quantity": "the frozen removal energy, in eV", "methods_and_checks": ["In VASP, on few k-points. The energy to take the kicked atoms far away with every atom frozen, theirs and the slab's, as single points on the r²SCAN structure. The slab and the free atoms are each neutral, and each the lowest that a few starting spins led to. The other methods start from r²SCAN's electronic states, and only rVV10 has long-range dispersion. Nothing relaxes, so it's more than a desorption energy. It can't be measured."], "members": [{"member": "0°", "r²SCAN": 5.47, "r²SCAN+rVV10": 5.62, "PBEsol": 5.57, "RPBE": 4.74, "HSE06": 5.56}, {"member": "25°", "r²SCAN": 5.47, "r²SCAN+rVV10": 5.62, "PBEsol": 5.57, "RPBE": 4.74, "HSE06": 5.56}, {"member": "50°", "r²SCAN": 5.47, "r²SCAN+rVV10": 5.62, "PBEsol": 5.57, "RPBE": 4.74, "HSE06": 5.56}], "agreement": {"margin": 0.1, "all methods": {"on_each_member's_sign": {"agree": 3, "disagree": 0}, "on_each_pair's_order": {"agree": 0, "disagree": 0, "too_close_to_tell": 3}}, "r²SCAN+rVV10 against r²SCAN": {"on_each_member's_sign": {"agree": 3, "disagree": 0}, "on_each_pair's_order": {"agree": 0, "disagree": 0, "too_close_to_tell": 3}, "mean_difference": 0.15, "mean_absolute_difference_as_percent_of_the_mean_size": 2.7, "mean_absolute_difference_in_changes_between_members_as_percent_of_their_mean_size": null}, "PBEsol against r²SCAN": {"on_each_member's_sign": {"agree": 3, "disagree": 0}, "on_each_pair's_order": {"agree": 0, "disagree": 0, "too_close_to_tell": 3}, "mean_difference": 0.1, "mean_absolute_difference_as_percent_of_the_mean_size": 1.8, "mean_absolute_difference_in_changes_between_members_as_percent_of_their_mean_size": null}, "RPBE against r²SCAN": {"on_each_member's_sign": {"agree": 3, "disagree": 0}, "on_each_pair's_order": {"agree": 0, "disagree": 0, "too_close_to_tell": 3}, "mean_difference": -0.73, "mean_absolute_difference_as_percent_of_the_mean_size": 13.3, "mean_absolute_difference_in_changes_between_members_as_percent_of_their_mean_size": null}, "HSE06 against r²SCAN": {"on_each_member's_sign": {"agree": 3, "disagree": 0}, "on_each_pair's_order": {"agree": 0, "disagree": 0, "too_close_to_tell": 3}, "mean_difference": 0.09, "mean_absolute_difference_as_percent_of_the_mean_size": 1.6, "mean_absolute_difference_in_changes_between_members_as_percent_of_their_mean_size": null}}}]}